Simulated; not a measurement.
{"material": "amorphous Nb₆₁Ti₃₉ oxide", "family": "optical oxide films and glasses", "design": {"base": "Ti", "second": "Nb", "second_percent": 61, "third": null, "third_percent": 0, "fourth": null, "fourth_percent": 0}, "nominal_atomic_percent": {"Nb": 18.46, "O": 69.74, "Ti": 11.8}, "method": "One cell of this glass, which learned potentials quenched from the melt and DFT then relaxed. One cell's values scatter about the glass's. Springs kept the hot anions from pairing. So fast a quench leaves more disorder than a real glass has, and the composition may really crystallise or unmix. VASP then calculated the cells in r²SCAN+rVV10 at one k-point, without spin. A cell counts as relaxed if no force is over 0.15 eV/Å. A learned potential proposes how the ions follow a strain or a field, and directions in which it slides are pinned. That can leave one cell's modulus a fifth too high. The moduli are Voigt's averages, an upper bound. Neighbours are counted within 1.32 times the cation's usual distance to its three nearest anions, and their means are over the cations. The mean bond length averages each kind of bond's median. The formation energy is from the elements' crystals and molecules, whose runs had their own cutoff and k-meshes, with no correction. The electrons' responses are plain r²SCAN's. The spectrum is of independent electrons on a finer mesh, with the empty bands raised by HSE06's shift. Tauc's line is fitted where α is 30,000 to 200,000 per cm, and no gap is given where it ends well below the cells' lowest transitions. The index is at 633 nm, from ε∞ in a finite field, with that spectrum's dispersion.", "check_against_measurements": {"summary": "Against measurements on dense films and bulk glasses of oxides and oxynitrides, this method's mean error, and its root-mean-square error in a change, were: density 1% low and 5% (45 cases); Young's modulus 18% low and 21% (29 cases); index 1% high and 3% (34 cases); dielectric constant κ 3% low and 37% (76 cases); Tauc gap 13% low and 23% (31 cases, and 1 with no value). Over amorphous materials of all sorts, they were 1% high and 2% for 50 bond lengths, and 1% high and 13% for 53 coordination numbers. No formation energy or thermal conductivity was compared.", "properties": {"density": {"bar": "met", "least_change_taken_as_resolved": "12%"}, "Young's modulus": {"bar": "missed, with an error in a change of 21% (23% among films), against a bar of 11% and 64% for predicting no change", "least_change_taken_as_resolved": "26%"}, "refractive index": {"bar": "missed, with an error in a change of 4.1% among films, against a bar of 3.5% and 19% for predicting no change", "least_change_taken_as_resolved": "7%"}, "dielectric constant κ": {"bar": "missed, with an error in a change of 37% (45% among films), against a bar of 15% and 90% for predicting no change", "least_change_taken_as_resolved": "57%"}, "Tauc gap": {"bar": "missed, with an error in a change of 23%, against a bar of 9% and 39% for predicting no change", "least_change_taken_as_resolved": "26%"}, "mean bond length": {"bar": "missed, with an error in a change of 2.7% among films, against a bar of 2% and 22% for predicting no change", "least_change_taken_as_resolved": "4%"}, "mean coordination number": {"bar": "missed, with an error in a change of 13% (15% among films), against a bar of 10% and 69% for predicting no change", "least_change_taken_as_resolved": "17%"}}}, "atoms_in_the_cell": {"Nb": 18, "O": 67, "Ti": 11}, "density_g_per_cm3": 4.615, "youngs_modulus_gpa": 97.376, "mean_coordination": 5.793, "mean_bond_length_angstrom": 1.98, "formation_energy_ev_per_atom": -3.004, "static_dielectric_constant": 33.072, "refractive_index": 2.365, "tauc_gap_ev": 3.926, "bulk_modulus_gpa": 78.655, "shear_modulus_gpa": 37.636, "electronic_dielectric_constant": 5.272, "hse06_gap_between_levels_at_gamma_ev": 3.621, "failures": [], "structure_from_the_learned_potential": {"cubic_cell_side_angstrom": 10.507, "positions_angstrom": {"Nb": [[10.457, 2.629, 7.691], [10.252, 1.145, 0.421], [9.376, 9.619, 3.352], [5.863, 5.665, 1.298], [3.581, 0.499, 1.947], [0.918, 2.347, 3.025], [6.759, 7.156, 4.665], [3.057, 7.309, 2.85], [9.712, 5.06, 4.888], [9.63, 4.849, 1.878], [8.423, 7.241, 7.605], [1.179, 8.718, 6.23], [1.854, 5.099, 9.842], [2.719, 5.721, 5.645], [4.047, 9.46, 4.917], [7.889, 8.748, 0.355], [2.591, 1.917, 5.414], [6.547, 1.04, 0.8]], "O": [[6.379, 2.175, 9.673], [0.389, 4.161, 3.355], [7.393, 8.297, 8.822], [6.808, 7.849, 6.526], [0.812, 1.584, 9.478], [8.466, 3.938, 3.624], [7.158, 2.614, 6.978], [9.346, 1.12, 7.578], [4.43, 8.863, 6.66], [6.328, 9.847, 10.333], [3.056, 3.874, 10.505], [4.939, 7.367, 8.837], [1.61, 9.327, 8.156], [0.853, 4.188, 8.647], [8.408, 6.16, 5.697], [10.337, 0.521, 2.345], [4.239, 6.59, 1.479], [4.258, 1.769, 6.227], [6.946, 5.548, 7.868], [2.052, 7.18, 7.063], [9.881, 8.225, 6.981], [0.711, 5.975, 5.391], [3.103, 9.963, 0.526], [5.986, 4.52, 5.185], [3.414, 1.551, 8.992], [8.06, 4.865, 0.771], [2.582, 2.895, 3.744], [5.035, 7.701, 4.238], [5.496, 0.207, 2.317], [2.014, 1.571, 1.598], [2.534, 7.902, 4.829], [2.617, 3.943, 5.998], [3.087, 5.627, 3.814], [4.841, 3.704, 7.966], [6.578, 0.106, 7.752], [5.839, 4.962, 10.03], [9.515, 6.175, 3.104], [6.135, 2.23, 4.497], [7.87, 8.337, 3.903], [0.735, 9.925, 0.119], [6.986, 7.311, 0.937], [5.481, 4.046, 2.104], [1.848, 7.277, 9.943], [3.195, 5.742, 8.685], [8.557, 0.779, 10.231], [6.73, 5.864, 3.168], [8.435, 0.397, 4.328], [0.695, 1.504, 4.616], [3.92, 9.513, 8.89], [5.775, 10.15, 4.821], [9.501, 8.064, 9.859], [2.29, 10.216, 5.844], [0.409, 5.52, 0.676], [4.643, 1.768, 0.803], [8.798, 3.199, 8.967], [4.41, 6.05, 6.454], [10.174, 2.855, 1.326], [9.533, 8.479, 1.712], [1.494, 7.532, 2.034], [7.237, 2.077, 2.217], [3.577, 9.139, 2.86], [9.884, 3.666, 6.2], [1.478, 1.884, 7.035], [9.145, 5.857, 8.721], [0.102, 9.027, 4.591], [7.767, 10.092, 1.854], [3.44, 0.68, 3.985]], "Ti": [[4.43, 2.805, 9.635], [0.425, 8.154, 0.437], [2.379, 0.044, 9.369], [6.644, 3.822, 3.56], [5.667, 9.078, 8.093], [7.877, 4.695, 9.332], [6.752, 0.712, 3.693], [5.121, 5.641, 8.102], [5.617, 3.059, 6.251], [7.654, 1.463, 8.272], [3.037, 7.784, 8.574]]}}, "structure_relaxed_by_dft": {"cubic_cell_side_angstrom": 10.558, "positions_angstrom": {"Nb": [[10.496, 2.659, 7.745], [10.221, 1.14, 0.415], [9.426, 9.66, 3.355], [5.926, 5.689, 1.3], [3.63, 0.493, 1.988], [0.908, 2.301, 3.044], [6.801, 7.246, 4.674], [3.137, 7.371, 2.882], [9.777, 5.055, 4.908], [9.683, 4.839, 1.878], [8.461, 7.256, 7.585], [1.201, 8.764, 6.246], [1.871, 5.121, 9.897], [2.76, 5.752, 5.689], [4.094, 9.529, 5.008], [7.94, 8.747, 0.307], [2.593, 1.939, 5.444], [6.597, 1.027, 0.768]], "O": [[6.367, 2.166, 9.686], [0.333, 4.118, 3.383], [7.446, 8.304, 8.848], [6.889, 7.875, 6.503], [0.747, 1.594, 9.543], [8.455, 3.953, 3.7], [7.112, 2.627, 6.994], [9.372, 1.162, 7.589], [4.535, 9.005, 6.732], [6.337, 9.842, 10.332], [3.087, 3.889, 10.537], [4.965, 7.406, 8.863], [1.609, 9.373, 8.197], [0.861, 4.217, 8.699], [8.474, 6.184, 5.683], [10.406, 0.503, 2.332], [4.316, 6.643, 1.512], [4.26, 1.718, 6.268], [6.977, 5.574, 7.882], [2.073, 7.23, 7.105], [9.952, 8.216, 6.999], [0.753, 5.944, 5.417], [3.093, 10.037, 0.565], [5.948, 4.558, 5.253], [3.392, 1.514, 9.05], [8.104, 4.881, 0.766], [2.536, 2.941, 3.811], [5.053, 7.773, 4.286], [5.581, 0.161, 2.304], [2.069, 1.594, 1.665], [2.554, 7.967, 4.877], [2.75, 3.962, 6.056], [3.157, 5.689, 3.867], [4.836, 3.729, 8.032], [6.628, 0.088, 7.802], [5.886, 5.027, 10.072], [9.573, 6.163, 3.109], [6.102, 2.287, 4.489], [7.906, 8.426, 3.866], [0.708, 9.99, 0.122], [7.063, 7.326, 0.964], [5.537, 4.078, 2.12], [1.832, 7.291, 9.993], [3.22, 5.777, 8.745], [8.545, 0.848, 10.18], [6.757, 5.917, 3.206], [8.457, 0.431, 4.25], [0.729, 1.426, 4.628], [3.898, 9.514, 9.003], [5.826, 10.218, 4.826], [9.575, 8.106, 9.926], [2.313, 10.267, 5.89], [0.422, 5.49, 0.69], [4.679, 1.751, 0.806], [8.805, 3.251, 8.965], [4.43, 6.141, 6.518], [10.191, 2.836, 1.345], [9.635, 8.486, 1.749], [1.582, 7.545, 2.027], [7.282, 2.055, 2.154], [3.618, 9.211, 2.897], [9.935, 3.689, 6.243], [1.466, 1.942, 7.052], [9.179, 5.91, 8.764], [0.105, 9.101, 4.611], [7.905, 10.146, 1.692], [3.49, 0.708, 4.011]], "Ti": [[4.424, 2.768, 9.685], [0.434, 8.208, 0.477], [2.339, 0.019, 9.453], [6.643, 3.922, 3.646], [5.675, 9.172, 8.293], [7.914, 4.746, 9.368], [6.74, 0.778, 3.713], [5.152, 5.671, 8.144], [5.555, 3.077, 6.295], [7.667, 1.484, 8.277], [3.036, 7.795, 8.641]]}}, "run_times": ["melt and quench on the learned potential PET-MAD-S 1.6 (with VASP's single points, to correct its pressure), 5 runs (96 to 99 atoms): 7,840 to 8,962 s each on 4 vCPUs (AMD EPYC).", "r²SCAN+rVV10 relaxation in VASP, 6 runs (96 to 99 atoms): 415 to 1,875 s each on 16 vCPUs (AMD EPYC, Intel Xeon).", "r²SCAN response to a field in VASP, 4 runs (96 to 99 atoms): 1,986 to 3,618 s each on 16 vCPUs (AMD EPYC, Intel Xeon).", "r²SCAN+rVV10 force constants in VASP, 4 runs (96 to 99 atoms): 623 to 2,877 s each on 16 vCPUs (AMD EPYC, Intel Xeon).", "r²SCAN+rVV10 elastic constants in VASP, 5 runs (96 to 99 atoms): 1,219 to 2,781 s each on 16 vCPUs (AMD EPYC, Intel Xeon).", "HSE06 levels in VASP, 4 runs (96 to 99 atoms): 202 to 334 s each on 16 vCPUs (AMD EPYC, Intel Xeon).", "r²SCAN optical spectrum in VASP, 4 runs (96 to 99 atoms): 692 to 1,001 s each on 16 vCPUs (AMD EPYC, Intel Xeon).", "melt and quench on the learned potential PET-MAD-S 1.6 (96 atoms): 3,905 s on 4 vCPUs (Intel Xeon).", "r²SCAN+rVV10 elastic constants in VASP, with no result: 1,165 s on 16 vCPUs (AMD EPYC)."]}